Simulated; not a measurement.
{"formula": "C20H26CoF8N4O10", "space_group": "P-1", "property": "surface energy and band edges", "of": {"face": "(0 0 1)", "terminations": ["half a plane of H, with 2 H (out of FH2) at 0.40 Å, CH (out of CFH) at 0.62 Å and H at 0.96 Å beneath it as cut", "F (out of CFH), with F (out of FH2) at 0.31 Å, half a plane of H at 0.68 Å and C2O2 at 0.85 Å beneath it as cut"]}, "method": {"name": "r²SCAN+rVV10 on a slab, with HSE06 for the band edges that are marked so", "program": "dft", "known_error": "Magnets with a gap are untested, and on ten faces of other crystals ionisation energies were on average 0.8 eV too low in r²SCAN and 0.4 eV off in HSE06, and up to 1.7 and 1.1 too low."}, "notes": ["The slab was started in the crystal's magnetic order, and no other was tried at the face.", "The band edges are the crystal's own, and leave out the face's states in the gap, which either side may hold.", "Layers, chains or molecules can stay where the learned potential left them, with forces under the limit, so the outer atoms' moves are unsure.", "The moments are sizes, for each element's outermost atoms, however deep those lie. Each is within a sphere whose radius is about 0.4 of its atom's shortest bond, so a change in that bond at the face changes the value by that alone.", "The cut isn't flat, but goes round some atoms.", "The slab's two sides differ, so its energy and stress are their means, and any pair of numbers is in the order of the terminations.", "The slab's atoms weren't shaken in DFT, so any distortion that orders the orbitals at the face may have been missed. In our tests with a U on six faces whose ions have a choice of orbitals, shaking lowered two surface energies, by 12 and 23%.", "The slab is bare and stoichiometric. A learned potential (PET-OMat) chose its cut and starting positions, from which r²SCAN+rVV10 relaxed it, with its middle held. A reconstruction may have been missed.", "The remaining notes are on the crystal's structure and ground state.", "Without a U, the gap in r²SCAN+rVV10 of a compound with moments on an open d shell can be several times too narrow.", "r²SCAN+rVV10 can choose the wrong magnetic order, or give one to a crystal that really has none."], "caution": "Some of these results are doubtful; see the notes after them.", "structure": {"cell": {"a": 8.881, "b": 9.209, "c": 9.534, "alpha": 68.44, "beta": 88.07, "gamma": 66.04}, "sites": [["N", "2i", 0.4098, 0.4463, 0.3224], ["N", "2i", 0.4574, 0.2902, 0.5635], ["H", "2i", 0.1915, 0.6638, 0.3215], ["H", "2i", 0.253, 0.4611, 0.6335], ["H", "2i", 0.267, 1.0259, 0.9658], ["H", "2i", 0.2651, 0.8861, 0.9051], ["H", "2i", 0.311, 0.5775, 0.0938], ["H", "2i", 0.3332, 0.8814, 0.2751], ["H", "2i", 0.3795, 0.7977, 0.5906], ["H", "2i", 0.3804, 0.0194, 0.7004], ["H", "2i", 0.4347, 0.1124, 0.167], ["H", "2i", 0.4239, 0.0605, 0.3633], ["H", "2i", 0.5037, 0.3887, 0.1384], ["H", "2i", 0.4985, 0.418, 0.8601], ["H", "2i", 0.4763, 0.1921, 0.7974], ["Co", "1a", 0, 0, 0], ["C", "2i", 0.0029, 0.9234, 0.5713], ["C", "2i", 0.0135, 0.4954, 0.9209], ["C", "2i", 0.0687, 0.9244, 0.719], ["C", "2i", 0.0786, 0.3092, 0.925], ["C", "2i", 0.2874, 0.5385, 0.3882], ["C", "2i", 0.3174, 0.4395, 0.5402], ["C", "2i", 0.4327, 0.5028, 0.1621], ["C", "2i", 0.4646, 0.8539, 0.2892], ["C", "2i", 0.488, 0.011, 0.2799], ["C", "2i", 0.4887, 0.7032, 0.5698], ["O", "2i", 0.0322, 0.743, 0.0733], ["O", "2i", 0.0401, 0.9938, 0.2177], ["O", "2i", 0.2226, 0.85, 0.7543], ["O", "2i", 0.2313, 0.2325, 0.9283], ["O", "2i", 0.2531, 0.9175, 0.9949], ["F", "2i", 0.1021, 0.7768, 0.5512], ["F", "2i", 0.1344, 0.4009, 0.1718], ["F", "2i", 0.1225, 0.5639, 0.8633], ["F", "2i", 0.1528, 0.0699, 0.4236]], "relaxed_in": "r²SCAN+rVV10", "starting_structure": "a measured one from the Crystallography Open Database", "slab": {"atoms": 207, "thickness_A": 26.4, "surface_cell": {"a": 8.88, "b": 9.21, "gamma": 66.0}}}, "values": {"mean_surface_energy_J_per_m2": null, "ionisation_energy_eV": [4.53, 5.25], "electron_affinity_eV": [2.64, 3.35], "ionisation_energy_hse06_eV": [6.07, 6.75], "electron_affinity_hse06_eV": [1.28, 1.96], "empty_surface_states_below_conduction_bottom_eV": 0.28, "mean_tensile_surface_stress_averaged_over_directions_N_per_m": 0.1, "outer_atoms_move_out_from_slab_middle_A": [{"H": -0.06}, {"F": -0.15}], "moment_within_spheres_of_topmost_atoms_μB": [{"Co": 2.6}, {"Co": 2.53}], "their_moment_within_spheres_in_the_crystal_μB": [{"Co": 2.6}, {"Co": 2.6}]}, "ground_state": {"method": "r²SCAN+rVV10", "program": "dft", "energy_above_hull_meV_per_atom": 250, "magnetic_order": "ferromagnetic", "kind_of_order_is_decided_in_this_method": false}, "notes_on_the_results": {"notes": ["Relaxed in a learned potential, the crystal would itself distort in this face's cell. That may have lowered the surface energy by up to 0.03 J/m², so it isn't given as a value. The slab's free planes may have distorted too, so its other values are less sure.", "The cut breaks 1.3 Co–O (2.09 Å) bonds per nm², besides 1.3 H···O (1.68 Å) hydrogen bonds, for the two new faces together.", "The remaining notes are on the crystal's structure and ground state.", "The magnetic order is undecided, since the lowest states are too close to rank with confidence. The spins lie 8.9 Å or more apart and hardly couple, so they would be paramagnetic at all but the lowest temperatures."]}, "run_times": {"this_property": ["The learned potential PET-OMat, first guess at the structure, which DFT may not use (69 atoms): 40 s on 4 vCPUs (AMD EPYC).", "The learned potential PET-OMat, screening and relaxations of candidate slabs, 6 runs: from 8 s (at most 96 atoms) to 21 min (at most 200 atoms, 8 faces) on 16 vCPUs (AMD EPYC), summing to 35 min.", "r²SCAN+rVV10 single point, 14 runs (spin-polarised): from 26 s (69 atoms, 3×3×3 k-mesh) to 7.8 min (207 atoms, 9 k-points, cell with vacuum) on 16 vCPUs, summing to 41 min.", "r²SCAN+rVV10 relaxation in a fixed cell, 6 runs (4 k-points, spin-polarised, cell with vacuum): from 1.8 min (138 atoms, 10 steps) to 10 min (138 atoms, 24 steps) on 16 vCPUs, summing to 38 min.", "r²SCAN+rVV10 single point with band energies, 4 runs (spin-polarised): from 35 s (69 atoms, 12 k-points, bands at 1 k-point) to 5.1 min (207 atoms, 9 k-points, bands at 14 k-points, cell with vacuum) on 16 vCPUs, summing to 14 min.", "HSE06 single point with band energies (69 atoms, 12 k-points, bands at 1 k-point, spin-polarised): 2.9 min on 32 vCPUs (Intel Xeon).", "HSE06 single point, 3 runs (138 atoms, 4 k-points, spin-polarised, cell with vacuum): 4.4 to 6.2 min each on 16 vCPUs (AMD EPYC), summing to 16 min.", "Together these used 40 vCPU-hours.", "These runs were for 3 cuts of its faces together."]}}